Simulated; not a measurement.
{"formula": "V4W4Cr", "space_group": "I4/mmm", "property": "orbital make-up of the electronic states", "method": {"name": "r²SCAN, with Löwdin's projections of the states", "program": "our DFT code", "known_error": "In our tests on 61 crystals, our DFT code and VASP agreed within 0.05 eV on a centre and 1 point on a share nine times in ten, but another choice of orbitals often changes a share by 10 to 60% of itself, and typically moves a centre by 0.1 eV, or by 0.3 for an early metal's d and 0.7 for a metal's p."}, "notes": ["Our DFT code projects the states on free atoms' orbitals, made orthogonal by Löwdin's method, and our own script averages over energy, so counts and shares are approximate.", "A shell's centre is the mean energy of the middle 80% of its filled states, over all its element's atoms, and its marks are the means around their 10% and 90% points. Its count includes its share of the bonds, so a formally empty shell has one too.", "Energies are from the Fermi level, and states are counted down to −17 eV. A shell may have gaps between its marks, so its centre is a mean and needn't be a level. Weight in a distant band can pull a mark far out, and the centre too.", "Densities of states are of both spins, and are converged to about 5%, except beside narrow peaks and in dips. Those at the Fermi level are averaged over about 0.1 eV, so beside a steep edge they take in its tail.", "The rest of the states lies in shells that aren't named, such as most elements' outer s, or in no orbital, as between the atoms. Most metals' empty p shells aren't projected on, so their neighbours' counts and shares take in part of that weight.", "These states are calculated without spin–orbit coupling, which would split W 5d.", "The remaining notes are on the crystal's structure and ground state.", "r²SCAN puts the magnetic metals Cr, Fe and Co too low in energy beside many of their compounds, so one that has been made can seem unstable, most of all where that element is among its competing phases."], "structure": {"cell": {"a": 9.14, "c": 3.053}, "sites": [["V", "8i", 0.3359, 0, 0], ["W", "8h", 0.3357, 0.3357, 0], ["Cr", "2a", 0, 0, 0]], "relaxed_in": "r²SCAN", "starting_structure": "a calculated one from the Alexandria database"}, "values": {"filled_shells": {"V 3d": {"electrons_per_atom": 3.9, "centre_eV": -1.41, "lower_mark_eV": -3.5, "upper_mark_eV": -0.3}, "W 5d": {"electrons_per_atom": 5.0, "centre_eV": -2.47, "lower_mark_eV": -4.4, "upper_mark_eV": -0.7}, "Cr 3d": {"electrons_per_atom": 5.2, "centre_eV": -1.99, "lower_mark_eV": -4.1, "upper_mark_eV": -0.6}}, "states_at_the_fermi_level_per_eV_per_atom": 0.79, "mean_states_per_eV_per_atom_in_ranges_from_the_fermi_level": {"−1.5 to 0 eV": 1.42, "−0.3 to 0 eV": 1.09, "0 to 0.3 eV": 0.55, "0 to 1.5 eV": 0.56}, "shares_at_the_fermi_level_percent": {"V 3d": 53, "W 5d": 24, "Cr 3d": 8, "the rest": 15}, "states_at_the_fermi_level_per_eV_per_atom_of_its_element": {"V 3d": 0.95, "W 5d": 0.42, "Cr 3d": 0.56}}, "ground_state": {"method": "r²SCAN", "program": "our DFT code", "energy_above_hull_meV_per_atom": 52, "magnetic_order": "none"}, "notes_on_the_results": {"notes": ["Within 1.5 eV of the Fermi level the density of states, per eV and atom and averaged over about 0.1 eV, is highest (1.75) at −0.75 eV. It stays above half of that from −2.43 to −0.03 eV, which reaches beyond those 1.5 eV. Within 1.5 eV of the Fermi level it is lowest (0.42) at +0.40 eV."]}, "run_times": {"this_property": ["Our DFT code, r²SCAN single point with density of states (9 atoms, 12×12×12 k-mesh, 23×23×23 k-mesh for the density of states): 40 s on 16 vCPUs (AMD EPYC)."]}}